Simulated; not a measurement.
{"formula": "AgCdInSe3", "space_group": "Cm", "property": "point defect", "of": {"defect": "N on Se's site", "site": ["Se", "2a", 0.1652, 0, 0.9042]}, "method": {"name": "HSE06 supercell at one k-point, with the atoms held where r²SCAN+rVV10 left them after a search in PBEsol, and corrected for its size", "program": "VASP 6.6.1, with our DFT code for the band gap and the permittivities, and pydefect 0.10.1 for the correction", "known_error": "Only two deep acceptors' levels were checked, which were 0.06 and 0.13 eV deeper than measured."}, "notes": ["Only the nearest neighbours are listed, so longer bonds may be left out.", "A shallow level's depth isn't the hybrid's own, since the model takes its mass and permittivity from the study in r²SCAN.", "The remaining notes are on the crystal's structure and ground state.", "r²SCAN+rVV10 puts Cu's and Ag's filled d levels too high, so such a compound's gap is typically 0.6 to 1.1 eV too narrow, and can close."], "caution": "Some of these results are doubtful; see the notes after them.", "values": {"host_band_gap_eV": 0.74, "stable_charges": [0, -1], "transition_levels": [{"charges": "0/-1", "above_valence_band_eV": 0.04, "below_conduction_band_eV": 0.7, "kind": "shallow acceptor"}]}, "structure": {"cell": {"a": 14.222, "b": 4.262, "c": 6.125, "beta": 115.62}, "sites": [["Ag", "2a", 0, 0, 0], ["Cd", "2a", 0.3344, 0, 0.3319], ["In", "2a", 0.6626, 0, 0.6458], ["Se", "2a", 0.1652, 0, 0.9042], ["Se", "2a", 0.4988, 0, 0.2459], ["Se", "2a", 0.831, 0, 0.5826]], "relaxed_in": "r²SCAN+rVV10", "starting_structure": "a calculated one, made by putting other elements into a structure from the Materials Project or the Crystallography Open Database and relaxing it with the learned potential PET-OMat"}, "ground_state": {"method": "r²SCAN+rVV10", "program": "our DFT code", "energy_above_hull_meV_per_atom": 14, "magnetic_order": "none"}, "notes_on_the_results": {"notes": ["Charges from +1 to −1 were calculated, in a supercell of 48 atoms whose images lie 10.5 Å apart. There, at one mean-value k-point, away from Γ, VASP relaxed twelve defect structures with PBEsol, and then, with r²SCAN+rVV10, the best at each charge that the defect held. A relaxation stops, often at its first step in the second functional, once it is predicted to gain under 4 meV more in the first or 8 meV in the second, and that gain is counted. One that runs out of steps may have up to 50 meV left. The size correction (after Kumagai and Oba) uses a static permittivity of 10.0 to 11.1 by axis, from our DFT code's perturbation theory with r²SCAN. That functional gives this crystal a direct gap of only 0.22 eV, so the permittivity is a rough one, from a coarse k-mesh that avoids the points of high symmetry. Of three sites it is on the one that is lowest at a charge of −1, by 0.17 and 0.45 eV in PBEsol. Its other charges were started only there, and on another site its levels may differ.", "VASP then ran HSE06 on two of the defect's structures and on the perfect cell, with the atoms held. Those are the states that were stable in r²SCAN or might become so, and the hybrid hasn't tested any other charge. The valence-band top is the perfect cell's highest level, moved by r²SCAN's step from its k-point to the true top, and the gap of 0.7 eV is HSE06's by our DFT code.", "As the Fermi level rises through the gap, the defect's charge goes from 0 to −1. (0/−1) is shallow: no deeper state of its hole was found, and a hydrogen-like model with a calculated band mass of 0.28 free-electron masses binds it by roughly 0.035 eV. No positive state was found to be stable in the gap.", "Counting from the valence-band top, the study from r²SCAN+rVV10's energies, in the same gap, has (0/−1) shallow, about 0.035 eV from the valence-band top by a hydrogen-like model.", "At a charge of −1, it has 2 In at 2.16 Å, 1 Cd at 2.21 Å and 1 Ag at 2.23 Å, where Se had 2 In at 2.65 Å, 1 Ag at 2.66 Å and 1 Cd at 2.68 Å."]}, "run_times": {"this_property": ["Our DFT code, r²SCAN single point, 2 runs (6 atoms): 9 s (60 k-points) and 12 s (243 k-points) on 4 vCPUs.", "Our DFT code, r²SCAN single point with band energies, 4 runs (6 atoms, 135 k-points): from 10 s (bands at 5 k-points) to 32 s (bands at 205 k-points) on 4 vCPUs, summing to 80 s.", "Our DFT code, HSE06 single point with band energies, 2 runs (6 atoms, 135 k-points): 2.5 min (bands at 1 k-point) and 3.6 min (bands at 5 k-points) on 16 vCPUs (AMD EPYC).", "Our DFT code, HSE06 single point (6 atoms, 135 k-points): 2.6 min on 16 vCPUs (AMD EPYC).", "Our DFT code, r²SCAN DFPT permittivity and Born charges with their ground state (6 atoms, 48 k-points): 3.6 min on 4 vCPUs (AMD EPYC).", "Our DFT code, r²SCAN DFPT Γ-point phonons with their ground state (6 atoms, 48 k-points): 4.3 min on 16 vCPUs (AMD EPYC).", "pydefect, finite-size charge corrections, 12 runs: 2 to 3 s each on 4 vCPUs, summing to 27 s.", "Its runs, timed or not, include those on the perfect crystal, and the semilocal search for the defect's structures."]}}